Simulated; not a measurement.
{"formula": "Mn4FeNi15", "space_group": "P4/mmm", "property": "magnetic ground state among collinear orders", "method": {"name": "r²SCAN", "program": "dft", "known_error": "On metals of V to Ni other than oxides and halides in our tests, it told rightly whether a magnet has a net moment or is an antiferromagnet in 82 of 96, made strong magnets' net moments 14% too large on average, and gave moments to 13 of 22 that have no magnetic order. Its competing phases and elements may have used any of our builds. Put on one zero, their energies agreed within 0.13 meV per atom in nine of ten, but about one magnetic run in fifty ended in another state."}, "notes": ["The moments are spins alone, and a site's is that within a sphere whose radius is about 0.4 of its atom's shortest bond.", "A label such as Mn1 counts that element's sites, in the structure's order.", "Moments that are too large can reverse the polarisation's sign, as they do in iron.", "In our tests r²SCAN made most magnetic metals' net moments too large, a few by over half. A weak moment can be several times too large, and even a large one may not be real."], "caution": "Some of these results are doubtful; see the notes after them.", "values": {"magnetic_order": "ferromagnetic", "kind_of_order_is_decided_in_this_method": true, "net_moment_μB_per_formula_unit": 27.56, "magnetisation_T": 1.45, "site_moments_μB": {"Mn1": 3.55, "Mn2": 3.54, "Fe": 3.16, "Ni1": 0.77, "Ni2": 0.74, "Ni3": 0.75, "Ni4": 0.75, "Ni5": 0.78, "Ni6": 0.74}, "spin_polarisation_at_fermi_level_percent": -33, "list_of_orders": [{"order": "parallel spins", "energy_meV_per_magnetic_atom": 0}, {"order": "spins opposed in none of the Fe–Mn1 pairs at 3.53 Å, none of the Mn1–Mn1 pairs at 3.54 Å, none of the Mn1–Mn2 pairs at 3.55 Å and all of the Mn2–Mn2 pairs at 3.56 Å", "energy_meV_per_magnetic_atom": 18.4}, {"order": "spins opposed in none of the Fe–Mn1 pairs at 3.53 Å, none of the Mn1–Mn1 pairs at 3.54 Å, half of the Mn1–Mn2 pairs at 3.55 Å and all of the Mn2–Mn2 pairs at 3.56 Å", "energy_meV_per_magnetic_atom": 37}, {"order": "Fe opposed to Mn (spins opposed in all of the Fe–Mn1 pairs at 3.53 Å, none of the Mn1–Mn1 pairs at 3.54 Å, none of the Mn1–Mn2 pairs at 3.55 Å and none of the Mn2–Mn2 pairs at 3.56 Å)", "energy_meV_per_magnetic_atom": 47}]}, "structure": {"cell": {"a": 3.542, "c": 17.703}, "sites": [["Mn", "2g", 0, 0, 0.1992], ["Mn", "2g", 0, 0, 0.3996], ["Fe", "1a", 0, 0, 0], ["Ni", "1c", 0.5, 0.5, 0], ["Ni", "2e", 0, 0.5, 0.5], ["Ni", "2h", 0.5, 0.5, 0.1981], ["Ni", "2h", 0.5, 0.5, 0.3994], ["Ni", "4i", 0, 0.5, 0.0973], ["Ni", "4i", 0, 0.5, 0.299]], "relaxed_in": "r²SCAN", "starting_structure": "a calculated one from the Alexandria database"}, "ground_state": {"method": "r²SCAN", "program": "dft", "energy_above_hull_meV_per_atom": 0}, "notes_on_the_results": {"notes": ["By their coarse meshes of k-points, the list's energies can be several meV off.", "The polarisation is averaged over about 0.1 eV, and is negative since it favours the minority spin.", "This is the lowest state found from 27 collinear starts. The list's distances and energies, per Mn or Fe or Ni atom, are from rougher runs with fewer k-points, on the structure relaxed from parallel spins. With the two compared states relaxed and with the full k-points, the best other state lies 18.6 meV per Mn or Fe or Ni atom higher. The list leaves out further states, from +41 up."]}}